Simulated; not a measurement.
{"formula": "Si5O(PO4)6", "space_group": "R-3", "property": "point defect", "of": {"defect": "F on O's site", "site": ["O", "18f", 0.0647, 0.2092, 0.9593]}, "method": {"name": "DD-RSH-CAM supercell at one k-point, with the atoms held where r²SCAN left them after a search in PBEsol, and corrected for its size", "program": "VASP 6.6.1, with our DFT code for the band gap and the permittivities, and pydefect 0.10.1 for the correction", "known_error": "Seventeen donors' levels were 0.19 eV from measured ones on average, but the six deeper than 0.1 eV were 0.4 off and the worst 1.7."}, "notes": ["Only the nearest neighbours are listed, so longer bonds may be left out.", "In our tests on nine oxides of Zn, Cd or main-group metals, DD-RSH-CAM's gap was always wider than the measured one, by 0.7 eV on average. So this gap may be too wide, and levels may lie nearer one edge or both than is given.", "The remaining notes are on the crystal's structure and ground state.", "The gap in r²SCAN is typically 20 to 30% too narrow, by our tests."], "caution": "Some of these results are doubtful; see the notes after them.", "structure": {"cell": {"a": 7.868, "c": 24.196}, "sites": [["Si", "3a", 0, 0, 0], ["Si", "6c", 0, 0, 0.1799], ["Si", "6c", 0, 0, 0.4342], ["P", "18f", 0.0191, 0.2856, 0.9075], ["O", "3b", 0, 0, 0.5], ["O", "18f", 0.0206, 0.8188, 0.4101], ["O", "18f", 0.0647, 0.2092, 0.9593], ["O", "18f", 0.0804, 0.8742, 0.7783], ["O", "18f", 0.0828, 0.87, 0.1374]], "relaxed_in": "r²SCAN", "starting_structure": "a calculated one from the Materials Project"}, "values": {"host_band_gap_eV": 10.91, "stable_charges": [1, -1], "transition_levels": [{"charges": "+1/-1", "above_valence_band_eV": 7.0, "below_conduction_band_eV": 3.92}]}, "ground_state": {"method": "r²SCAN", "program": "our DFT code", "energy_above_hull_meV_per_atom": 0, "magnetic_order": "none"}, "notes_on_the_results": {"notes": ["Charges from +1 to −1 were calculated, in a supercell of 108 atoms whose images lie 9.3 Å apart. There, at one mean-value k-point, away from Γ, VASP relaxed 14 defect structures with PBEsol, and then, with r²SCAN, the best at each charge that the defect held. A relaxation stops, often at its first step in the second functional, once it is predicted to gain under 4 meV more in the first or 8 meV in the second, and that gain is counted. One that runs out of steps may have up to 50 meV left. The size correction (after Kumagai and Oba) uses a static permittivity of 5.0 to 5.4 by axis. Of three sites it is on the one that is lowest at a charge of +1, by 0.09 and 0.42 eV in PBEsol. Its other charges were started only there, and on another site its levels may differ. Of the five sites that O has, only three were calculated.", "VASP then ran DD-RSH-CAM on three of the defect's structures and on the perfect cell, with the atoms held. Those are the states that were stable in r²SCAN or might become so, and the hybrid hasn't tested any other charge. The valence-band top is the perfect cell's highest level, moved by r²SCAN's step from its k-point to the true top, and the gap of 10.9 eV is DD-RSH-CAM's by our DFT code. DD-RSH-CAM's share of exact exchange falls from 100% at short range to 41% at long range, which is the inverse of the crystal's electronic permittivity, and is half way between at 0.3 Å.", "As the Fermi level rises through the gap, the defect's charge goes from +1 to −1. (+1/−1) lies 7.00 eV above the valence-band top and 3.92 eV below the conduction-band bottom. It takes more than one electron at once (negative U), and there the charge 0 lies 0.64 eV higher.", "Counting from the valence-band top, the study from r²SCAN's energies, in HSE06's gap of 7.8 eV, has (+1/−1) at 4.83 eV. That puts (+1/−1) 3.01 eV below HSE06's conduction-band bottom.", "At a charge of +1, it has 1 P at 1.57 Å, where O had 1 P at 1.51 Å and 1 Si at 1.76 Å (of which 1 Si is now 2.26 Å away), and lies 0.3 Å off the site. At a charge of −1, it has 1 Si at 1.62 Å, where O had 1 P at 1.51 Å and 1 Si at 1.76 Å (of which 1 P is now 3.00 Å away), and one P atom has moved 1.3 Å away from the defect's site.", "At a charge of +1, DD-RSH-CAM leaves a force of 1.6 eV/Å, net of any in the perfect cell, on an atom, so that state might gain up to some tenths of an eV by relaxing."]}, "run_times": {"this_property": ["Our DFT code, r²SCAN DFPT permittivity and Born charges with their ground state (36 atoms, 25 k-points, further k-points of its own for the field's response): 21 s on 16 vCPUs (AMD EPYC).", "Our DFT code, RPA@r²SCAN dielectric matrix at one q-point with its ground state (36 atoms, 1 k-point, 1,804 empty bands, 150 eV screening cutoff): 44 s on 16 vCPUs (AMD EPYC).", "Our DFT code, DD-RSH-CAM single point (36 atoms, 16 k-points): 63 s on 16 vCPUs (AMD EPYC).", "Our DFT code, DD-RSH-CAM's screened stand-in single point with band energies (36 atoms, 16 k-points, bands at 1 k-point): 82 s on 16 vCPUs (AMD EPYC).", "Our DFT code, r²SCAN single point (36 atoms, 25 k-points): 10 s on 4 vCPUs (AMD EPYC).", "Our DFT code, HSE06 single point with band energies (36 atoms, 16 k-points, bands at 1 k-point): 66 s on 16 vCPUs (AMD EPYC).", "Our DFT code, r²SCAN single point with band energies (36 atoms, 4×4×4 k-mesh, bands at 4 k-points): 8 s on 16 vCPUs (AMD EPYC).", "Our DFT code, r²SCAN DFPT Γ-point phonons, permittivity and Born charges with their ground state (36 atoms, 25 k-points, further k-points of its own for the field's response): 82 s on 16 vCPUs (AMD EPYC).", "pydefect, finite-size charge corrections, 15 runs: 2 to 3 s each on 4 vCPUs (AMD EPYC), summing to 39 s.", "Its runs, timed or not, include those on the perfect crystal, and the semilocal search for the defect's structures."]}}